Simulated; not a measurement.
{"formula": "Np2H2I3Cl", "space_group": "P3m1", "property": "Mössbauer parameters", "of": {"nucleus": "237Np"}, "method": {"name": "r²SCAN+rVV10", "program": "dft", "known_error": "In our tests its isomer shifts missed 6 measured ones by 6 mm/s on average, of a range of 92."}, "notes": ["The parameters are for atoms at rest. They are calculated with harder PAW data than usual. Velocities are for the γ ray of 59.54 keV. The coupling is eQVzz, for the ground level's tabulated quadrupole moment Q of +3886 mb (Stone, IAEA, INDC(NDS)-0833, 2021). A site's number counts its element's sites in the structure's order.", "The isomer shift is against NpAl₂, from the density at the nucleus by a straight line that is fitted to the measured shifts of 6 sites. So few sites, of which only one is in a metal, make the known error itself unsure. The one of Np(VI) was missed by 16 mm/s when it was left out of the fit. We haven't compared this nucleus's calculated couplings with measured ones.", "Spin–orbit coupling is left out, which can move the gradients at and beside Np and I. In our tests it moved some heavy elements' by next to nothing, and Bi's in Bi₂Se₃ by over half.", "The gradients are those of the magnetic state, whose order, uneven filling of the orbitals or slight distortion can give a site a gradient or an asymmetry that the structure's symmetry forbids.", "The remaining notes are on the crystal's structure and ground state.", "A partly filled 5f shell has several states in r²SCAN, and a calculation can end in one that is up to 0.1 eV per atom above the lowest, with another gap and another ranking of the magnetic orders.", "The ground state's moments on neptunium are the spins alone, without the orbital moments that spin–orbit coupling brings. The real moments on neptunium, and their order, may be quite different, or they may vanish.", "r²SCAN puts the filled 5f levels of neptunium too high and the empty ones too low, so the real gap may be much wider than r²SCAN's, as it was by 1.5 to 2 eV in our tests of three dioxides.", "With spin–orbit coupling a gap in r²SCAN+rVV10 is usually too narrow, so it needn't be nearer the real one than the gap without.", "r²SCAN+rVV10 can choose the wrong magnetic order, or give one to a crystal that really has none."], "caution": "The crystal's structure or ground state is in some doubt; see the notes after the results.", "structure": {"cell": {"a": 4.05, "c": 14.833}, "sites": [["Np", "1a", 0, 0, 0], ["Np", "1a", 0, 0, 0.4728], ["H", "1b", "1/3", "2/3", 0.4775], ["H", "1c", "2/3", "1/3", 1.0016], ["I", "1b", "1/3", "2/3", 0.1466], ["I", "1b", "1/3", "2/3", 0.853], ["I", "1c", "2/3", "1/3", 0.6208], ["Cl", "1c", "2/3", "1/3", 0.3592]], "relaxed_in": "r²SCAN+rVV10", "starting_structure": "a calculated one from the Open Quantum Materials Database"}, "values": {"sites": {"Np1": {"isomer_shift_mm_per_s": 28, "quadrupole_coupling_mm_per_s": null}, "Np2": {"isomer_shift_mm_per_s": 30, "quadrupole_coupling_mm_per_s": null}}, "mean_isomer_shift_mm_per_s": 29}, "ground_state": {"method": "r²SCAN+rVV10", "program": "dft", "energy_above_hull_meV_per_atom": 5, "magnetic_order": "ferromagnetic", "kind_of_order_is_decided_in_this_method": false}, "notes_on_the_results": {"notes": ["At Np1 the calculation gives a quadrupole coupling eQVzz of +24.11 mm/s, from Vzz = +12.3 along c and η = 0, with Vzz in 10²¹ V/m².", "At Np2 the calculation gives a quadrupole coupling eQVzz of +42.38 mm/s, from Vzz = +21.7 along c and η = 0, with Vzz in 10²¹ V/m².", "No quadrupole coupling is given as a value, since the f shell may be partly filled, and this calculation can't be relied on for which of its orbitals are filled.", "No hyperfine field is given, since at Np it usually comes mostly from the 5f electrons' orbital moment, which needs spin–orbit coupling.", "The remaining notes are on the crystal's structure and ground state.", "The magnetic order is undecided, since the runs disagree on how the lowest states rank.", "The magnetic order is in doubt, since the runs that ranked the orders may have filled the orbitals differently.", "An earlier run with moments ended about 74 meV per atom below the ground state that is given, in a state of the electrons that the final runs didn't find again. So the crystal's energy is probably too high by about that, and the differences between its magnetic orders are in doubt."]}, "run_times": {"this_property": ["r²SCAN+rVV10 single point with electric field gradients (8 atoms, 225 k-points, spin-polarised, 800 eV cutoff): 7.6 min on 4 vCPUs (Intel Xeon)."]}}